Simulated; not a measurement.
{"formula": "Sr2NH", "space_group": "R-3m", "property": "orbital make-up of the electronic states", "method": {"name": "r²SCAN, with Löwdin's projections of the states", "program": "our DFT code", "known_error": "In our tests on 61 crystals, our DFT code and VASP agreed within 0.05 eV on a centre and 1 point on a share nine times in ten, but another choice of orbitals often changes a share by 10 to 60% of itself, and typically moves a centre by 0.1 eV, or by 0.3 for an early metal's d and 0.7 for a metal's p."}, "notes": ["Our DFT code projects the states on free atoms' orbitals, made orthogonal by Löwdin's method, and our own script averages over energy, so counts and shares are approximate.", "A shell's centre is the mean energy of the middle 80% of its filled states, over all its element's atoms, and its marks are the means around their 10% and 90% points. Its count includes its share of the bonds, so a formally empty shell has one too.", "What a shell has below the lowest energy that is counted, as in the 2s bands of N, O and F, is left out, so its count can be short.", "Energies are from the valence-band top, and states are counted down to −12 eV. A shell may have gaps between its marks, so its centre is a mean and needn't be a level. Weight in a distant band can pull a mark far out, and the centre too.", "The shares of the highest filled and the lowest empty state are means over any states that are degenerate with them. Those within 0.3 eV can differ, since a flatter band nearby can outweigh that state.", "The rest of the states lies in shells that aren't named, such as most elements' outer s, or in no orbital, as between the atoms. Most metals' empty p shells aren't projected on, so their neighbours' counts and shares take in part of that weight.", "The empty d shell of Sr is projected on for the shares, and not for the counts.", "The d shell of Sr is wide enough to take in part of the neighbours' states, so its weight in the filled states can be too high.", "The remaining notes are on the crystal's structure and ground state.", "The gap in r²SCAN is typically 20 to 30% too narrow, by our tests."], "structure": {"cell": {"a": 3.806, "c": 18.932}, "sites": [["Sr", "6c", 0, 0, 0.2615], ["N", "3a", 0, 0, 0], ["H", "3b", 0, 0, 0.5]], "relaxed_in": "r²SCAN", "starting_structure": "a calculated one from the Materials Project"}, "values": {"filled_shells": {"N 2p": {"electrons_per_atom": 4.8, "centre_eV": -0.31, "lower_mark_eV": -0.8, "upper_mark_eV": 0.0}, "H 1s": {"electrons_per_atom": 1.6, "centre_eV": -3.04, "lower_mark_eV": -3.6, "upper_mark_eV": -2.1}}, "shares_within_0.3_eV_of_the_valence_band_top_percent": {"N 2p": 74, "Sr 4d": 20, "H 1s": 1, "the rest": 4}, "shares_within_0.3_eV_of_the_conduction_band_bottom_percent": {"Sr 4d": 77, "N 2p": 3, "the rest": 20}, "shares_of_the_highest_filled_state_percent": {"N 2p": 77, "Sr 4d": 12, "H 1s": 5, "the rest": 6}, "shares_of_the_lowest_empty_state_percent": {"Sr 4d": 76, "the rest": 24}}, "ground_state": {"method": "r²SCAN", "program": "our DFT code", "energy_above_hull_meV_per_atom": 0, "magnetic_order": "none"}, "run_times": {"this_property": ["Our DFT code, r²SCAN single point with density of states, 2 runs (4 atoms, 8×8×8 k-mesh, 17×17×17 k-mesh for the density of states): 17 s each on 4 vCPUs (AMD EPYC).", "Of these, the runs added for the analysis of the shells (methods run: r²SCAN) used 68 vCPU-seconds.", "Of these, the runs added for the analysis of the band edges (methods run: r²SCAN) used 68 vCPU-seconds.", "A calculation may also rest on runs that weren't added for it."]}}